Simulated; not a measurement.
{"fragment": "SiBr3", "formula": "SiBr3", "face": "Mo(321)", "about": "Part of a network of reactions for the thermal atomic layer deposition of Mo on itself. The slab was cut from the crystal at rev-vdW-DF2's lattice (a = 3.149 Å), and is 8.2 Å thick, with its lowest 45% of atoms held. It has narrow (110) terraces, between close-packed steps. In rev-vdW-DF2's tests of this slab with Cl, CO and an adatom, a finer k-mesh than the energies' moved an energy of adsorption by up to 0.02 eV (0.9%), a wider cell (where the site was the same) by 0.010 eV (0.5%), and more held layers by 0.007 eV (0.4%), where the percentages are of those energies' mean size.", "method": "Plane-wave PAW DFT. rev-vdW-DF2 made the structures and vibrations, from starts that learned potentials proposed, and r²SCAN+rVV10, optB88-vdW and RPBE are single points on those structures. optB88-vdW is close kin to rev-vdW-DF2, so their agreement shows little, and RPBE has no dispersion, so it binds large fragments too weakly. A star marks what is adsorbed. Each fragment is alone in its cell on a clean face, where a film that grows is crowded and rough. Energies are electronic, with no zero-point energy unless they say so. The slab is Mo66, with its lowest 30 atoms held, in a cell of 1.11 nm² by 25 Å, with a dipole correction. Its k-mesh is 2×2 shifted for structures and 3×3 for energies, which are extrapolated from a Gaussian smearing of 0.2 eV. Each energy had a search for lower electronic states. rev-vdW-DF2's also tested for a magnet, and the other methods have spin only where it found one. Free molecules and solids were relaxed in rev-vdW-DF2 too, in cells and meshes of their own, and each method has one cutoff for them and the slab. Atoms count as bonded within 1.22 times the sum of their covalent radii plus 0.1 Å, and hollows of different stacking aren't told apart. Wavenumbers are with the slab held still, so by the reduced mass the stretch of a bond to one of its atoms is too low, by up to about half where that atom is much the lighter.", "search": "The learned potential PET-MAD relaxed 112 starts, which were made by docking it at random sites. It then tried 64 changes to the lowest. Another learned potential relaxed 144 more starts. DFT relaxed 5 of the proposed structures.", "known_errors": ["Against 9 binding energies of H, O and small molecules on Ru, Rh and Ir, derived from measurements, the mean absolute error was 0.33 eV (29% of the mean size) in rev-vdW-DF2, 0.49 (43%) in r²SCAN+rVV10, 0.33 (29%) in optB88-vdW and 0.29 (25%) in RPBE. In rev-vdW-DF2, all of them were too strong. RPBE's error is mostly that of NH₃ and two alkanes, which it binds too weakly or not at all. In rev-vdW-DF2, 7 differences between them of over 0.2 eV (0.61 on average) were 25% off, and 100% had the right sign. So rev-vdW-DF2 missed our pass mark (0.2 eV and 25%, with differences under 50% off and 85% right in sign). Trends between faces are barely tested. No measured case had a halogen, a precursor or a large ligand, or was on Mo or a compound.", "A random 75 early fragments were searched again, about three times as hard and from another seed. In rev-vdW-DF2 that found a state over 0.1 eV lower (3% of a mean formation energy) in 6 of them, by at most 0.8 eV. The larger ones among them had had about 50 to 65 starts on PET-MAD, where later ones have 112."], "first_starts_that_became_something_else_on_PET-MAD": {"3 Br* + Si*": 66, "SiBr* + 2 Br*": 37, "SiBr2* + Br*": 1}, "formation_energy_eV": {"reaction": "3 HBr(g) + SiH4(g) → SiBr3* + 3.5 H2(g)", "rev-vdW-DF2": -4.25, "r²SCAN+rVV10": -4.36, "optB88-vdW": -4.37, "RPBE": -2.72, "range": "1.65 eV, 42% of their mean size (0.12 eV without RPBE)", "signs": "agree"}, "in_rev-vdW-DF2": {"bonded": "Br to 1 Mo; Br to 2 Mo (×2)", "bonds_to_the_slab_Å": {"Br1–Mo(s)": [2.68], "Br3–Mo(s)": [2.71, 2.73], "Br4–Mo(s)": [2.73, 2.99]}, "own_bonds_Å": {"Br1–Si2": 2.45, "Si2–Br3": 2.57, "Si2–Br4": 2.48}, "bader_charge_e": -0.73, "bader_charges_e": {"Br1": -0.56, "Si2": 0.92, "Br3": -0.54, "Br4": -0.55}, "work_function_eV": {"clean": 4.45, "with_it": 4.05}, "d_band_centre_of_the_bonded_atoms_when_clean_eV": -0.17, "largest_move_of_a_slab_atom_Å": 0.1, "wavenumbers_cm-1": "28 33 43 74 81 91 103 113 126 189 226 260", "poses_and_their_eV_above_it_on_the_structures_mesh": [["Br to 1 Mo; Br to 2 Mo (×2)", 0.0], ["Br to 3 Mo; Br to 1 Mo; Br to 2 Mo", 0.13], ["Br to 2 Mo; Br to 1 Mo; Br to 3 Mo", 0.13]], "structure_Å": "Br1 0.00 0.00 2.68; Si2 -2.19 0.78 3.46; Br3 -2.02 3.08 2.32; Br4 -3.61 -0.23 1.70; Mo(s) 0.61 -0.13 0.08; Mo(s) -3.39 3.71 0.06; Mo(s) -1.36 1.80 0.00; Mo(s) -4.39 1.32 -0.74; Mo(s) -2.40 -0.61 -0.72"}, "doubts": ["Some of these results are doubtful; see the notes after them."], "notes_on_the_results": {"doubts": ["In DFT 1 of its 5 starts didn't stay whole, and the lowest of those became SiBr* + 2 Br*, so this minimum may be a high and short-lived one, whose energy is no guide to how strongly the face binds it."]}, "run_times": ["a search for a fragment's poses with the learned potential PET-MAD (70 atoms): 325 s on 16 vCPUs (AMD EPYC).", "relaxations with a learned potential, and not DFT (70 atoms): 34 s on one shared H100.", "rev-vdW-DF2 relaxation of a slab, 6 runs (66 to 70 atoms): 29 to 267 s each on 16 vCPUs (AMD EPYC, Intel Xeon).", "rev-vdW-DF2 single point on a slab, with a search for lower electronic states, 3 runs (66 to 70 atoms): 16 to 342 s each on 16 vCPUs (AMD EPYC).", "r²SCAN+rVV10 single point on a slab, with a search for lower electronic states, 2 runs (66 to 70 atoms): 117 to 182 s each on 16 vCPUs (AMD EPYC).", "optB88-vdW single point on a slab, with a search for lower electronic states, 2 runs (66 to 70 atoms): 36 to 65 s each on 16 vCPUs (AMD EPYC).", "RPBE single point on a slab, with a search for lower electronic states, 2 runs (66 to 70 atoms): 34 to 68 s each on 16 vCPUs (AMD EPYC, Intel Xeon).", "rev-vdW-DF2 force constants of an adsorbate by finite differences in the DFT code (70 atoms): 377 s on 16 vCPUs (Intel Xeon)."]}